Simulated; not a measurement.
{"formula": "Pd7InSn2", "space_group": "I4/mmm", "property": "Mössbauer parameters", "of": {"nucleus": "119Sn"}, "method": {"name": "r²SCAN", "program": "dft", "known_error": "In our tests its isomer shifts missed 27 measured ones by 0.12 mm/s on average, and its splittings were typically a quarter off, and too large for tin(II)."}, "notes": ["The parameters are for atoms at rest. Velocities are for the γ ray of 23.87 keV. The splitting has the sign of eQVzz, for the excited level's tabulated quadrupole moment Q of −132 mb (Stone, IAEA, INDC(NDS)-0833, 2021).", "The isomer shift is against CaSnO₃ or SnO₂, from the density at the nucleus by a straight line that is fitted to the measured shifts of 27 sites. How well it ranks similar crystals hasn't been tested.", "Spin–orbit coupling is left out, which can move the gradients at and beside In and Sn. In our tests it moved some heavy elements' by next to nothing, and Bi's in Bi₂Se₃ by over half."], "structure": {"cell": {"a": 4.076, "c": 21.517}, "sites": [["Pd", "2a", 0, 0, 0], ["Pd", "4d", 0, 0.5, 0.25], ["Pd", "8g", 0, 0.5, 0.0904], ["In", "2b", 0, 0, 0.5], ["Sn", "4e", 0, 0, 0.1696]], "relaxed_in": "r²SCAN", "starting_structure": "a calculated one from the Alexandria database"}, "values": {"sites": {"Sn": {"isomer_shift_mm_per_s": 1.7, "quadrupole_splitting_mm_per_s": 0.63, "Vzz_1e21_V_per_m2": -7.58, "asymmetry": 0, "Vzz_axis": "along c"}}}, "ground_state": {"method": "r²SCAN", "program": "dft", "energy_above_hull_meV_per_atom": 72, "magnetic_order": "none"}, "notes_on_the_results": {"notes": ["By Löwdin's projections, Sn's valence shell holds 1.40 s and 2.62 p electrons, of which the p orbital along the axis of Vzz holds 0.94 electrons, and the two across it 0.84 each on average. These counts move charge from anions to cations, so they compare only between sites with like neighbours, and to about 0.03 electron. In our tests an imbalance of under 0.2 electron followed the gradient poorly. In a few test crystals an s electron was worth about +3.6 mm/s of shift, and a p electron −0.4."]}, "run_times": {"this_property": ["r²SCAN single point with electric field gradients (10 atoms, 2,304 k-points): 20 s on 16 vCPUs (AMD EPYC).", "r²SCAN single point with electric field gradients (10 atoms, 1,024 k-points): 64 s on 4 vCPUs (Intel Xeon).", "r²SCAN single point (10 atoms, 576 k-points): 57 s on 4 vCPUs (Intel Xeon).", "Together these used 13 vCPU-minutes."]}}